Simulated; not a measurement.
{"formula": "Nb2Co2Zn", "space_group": "Immm", "property": "relaxed structure and formation energy", "method": {"name": "r²SCAN", "program": "dft", "known_error": "On alloys and other crystals with few anions or none in our tests, it missed measured formation enthalpies by 0.05 eV per atom and volumes by 1.5% on average. Its competing phases and elements may have used any of our builds. Put on one zero, their energies agreed within 0.13 meV per atom in nine of ten, but about one magnetic run in fifty ended in another state."}, "notes": ["A learned potential took the relaxation's first steps, and DFT finished it. No distortion of lower symmetry was looked for, except any that an order of spins or orbitals brings, so the crystal may be unstable against one.", "The hull is built from a list of measured and predicted phases of these elements, in the same method. Most of those were relaxed by a learned potential and then loosely by DFT, which in a few left the potential's cell as it was.", "In our tests the cohesive energies of 22 transition metals missed by 0.4 eV per atom on average, and a compound carries its elements' errors in proportion.", "The states at the Fermi level are averaged over about 0.1 eV.", "The formation energy is relative to bcc Nb, ferromagnetic fcc Co (lower in r²SCAN than its usual form) and hcp Zn.", "Our list of phases has no other structure of this formula, so none was compared.", "r²SCAN puts the magnetic metals Cr, Fe and Co too low in energy beside many of their compounds, so one that has been made can seem unstable, most of all where that element is among its competing phases. In our tests, the formation energies of CoSb, Co₂P, Zr₂Co, HfCo₂, FeGe, FeSi and Cr₃Si lay about 0.1 to 0.2 eV per atom above measured ones, but those of Pt's alloys with Cr or Fe (CrPt₃, FePt, FePt₃ and Fe₃Pt) lay about as far below."], "structure": {"cell": {"a": 3.969, "b": 5.007, "c": 7.064}, "sites": [["Nb", "4i", 0, 0, 0.2965], ["Co", "4g", 0, 0.2686, 0], ["Zn", "2b", 0, 0.5, 0.5]], "relaxed_in": "r²SCAN", "before_relaxation": {"source": "a calculated one from the Alexandria database", "space_group": "Immm", "cell": {"a": 3.999, "b": 5.056, "c": 7.135}, "sites": [["Nb", "4i", 0, 0, 0.2969], ["Co", "4g", 0, 0.2705, 0], ["Zn", "2b", 0, 0.5, 0.5]]}}, "values": {"formation_energy_eV_per_atom": -0.033, "energy_above_hull_meV_per_atom": 130, "cohesive_energy_eV_per_atom": 4.79, "band_gap_eV": 0.0, "states_at_fermi_level_per_eV_per_atom": 0.62, "unenhanced_sommerfeld_coefficient_mJ_per_K2_per_mol_of_atoms": 1.47, "density_g_per_cm3": 8.73, "volume_Å3_per_atom": 14.04, "magnetic_order": "none", "dimensions_of_bonding": 3, "is_polar": false, "nearest_neighbours_Å": {"Co–Co": 2.32, "Co–Zn": 2.4, "Nb–Co": 2.49}, "neighbours": {"Nb": "6 Co (2 at 2.49 and 4 at 2.71 Å), 5 Nb (1 at 2.88 and 4 at 3.26 Å) and 4 Zn at 2.89 Å", "Co": "2 Co at 2.32 and 2.69 Å, 2 Zn at 2.40 Å and 6 Nb (2 at 2.49 and 4 at 2.71 Å)", "Zn": "4 Co at 2.40 Å and 8 Nb at 2.89 Å"}, "shortest_distances_of_other_pairs_Å": {"Zn–Zn": 3.97}, "lowest_mixture_of_other_formulas": [{"formula": "NbCo", "space_group": "Pm-3m", "share_of_atoms": 0.431, "formation_energy_eV_per_atom": -0.127, "structure_is_from": "the Materials Project"}, {"formula": "NbCo2Zn", "space_group": "Fm-3m", "share_of_atoms": 0.369, "formation_energy_eV_per_atom": -0.182, "structure_is_from": "the Materials Project"}, {"formula": "Nb6Zn7", "space_group": "R-3m", "share_of_atoms": 0.2, "formation_energy_eV_per_atom": -0.204, "structure_is_from": "the Materials Project"}], "energy_above_that_mixture_meV_per_atom": 130}, "notes_on_the_results": {"notes": ["No lower state came from starting with parallel or opposed spins. The first, coarse run had moments, which died in the relaxation."]}, "run_times": {"relaxation_and_ground_state": ["The learned potential PET-OMat, first guess at the structure, which DFT may not use (5 atoms): 7 s on 4 vCPUs (AMD EPYC).", "r²SCAN single point, 9 runs: from 6 s (5 atoms, 144 k-points, spin-polarised) to 36 s (10 atoms, 300 k-points, spin-polarised, light settings) on 4 vCPUs (AMD EPYC), summing to 2.2 min.", "r²SCAN single point, 2 runs (10 atoms, 300 k-points, spin-polarised, light settings): 8 to 14 s each on 16 vCPUs (Intel Xeon).", "r²SCAN relaxation, 3 runs (5 atoms, 6 steps): from 10 s (576 k-points, spin-polarised) to 21 s (1,280 k-points) on 16 vCPUs (Intel Xeon), summing to 47 s.", "r²SCAN single point with band energies (5 atoms, 600 k-points, bands at 514 k-points): 12 s on 4 vCPUs (AMD EPYC).", "Together these used 29 vCPU-minutes."]}}